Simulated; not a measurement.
{"title": "CF₄ breaking its C–F bond, on bare ZrN(100)", "sort": "an etchant's dissociation", "process": "chemical etching, by neutral molecules or atoms in a vacuum, with no ions, light or solvent", "equation": "the surface + CF₄(g) → CF₃ (on 2 Zr) + F (on 1 Zr), where C105–F108 is stretched by over a fifth", "notation": "A star marks an atom that is bound to the rest of the solid, a dot a dangling bond, and (g) one molecule or atom in the gas.", "surface": "bare ZrN(100).", "molecules": ["CF₄, carbon tetrafluoride"], "series": [{"series": "A molecule breaks one of its bonds on a bare surface (the surface: bare ZrN(100))", "what_changes": "the etchant", "here": "CF₄"}, {"series": "A molecule breaks one of its bonds on a bare surface (the etchant: CF₄)", "what_changes": "the surface and its site", "here": "bare ZrN(100)"}], "method": {"slab": "The slab was cut from the bulk crystal, with 4 atomic layers. The lowest 2 are held at the bulk's places. For this record DFT relaxed all but the 52 held atoms of the slab's 104 (Zr₅₂N₅₂), in a periodic cell of 11.67 by 11.67 Å at 90° (1.36 nm²) that is 25 Å high.", "dft": "Plane-wave PAW DFT, with a cutoff of 570 eV (around which the plane waves fade out), a 3×3 mesh of k-points centred on Γ, Gaussian smearing of 0.2 eV and a dipole correction. Each gas is one molecule in a box, at the same cutoff. Structures were converged on r²SCAN+rVV10's own forces, to 0.03 eV/Å unless a doubt says otherwise, by our optimiser, in which a learned potential only chooses the next point. Each energy is then a single point with a search for lower electronic states, magnetic ones included. The values in rev-vdW-DF2 and RPBE are such single points on r²SCAN+rVV10's structures, and not those methods' own minima or saddles. RPBE has no dispersion term, so can put a state that dispersion binds, as it does a large adsorbed molecule, far too high.", "search": "Paths were searched with the potential PET-MAD (PET-MAD-S 1.6, learned from r²SCAN without spin), with D3(BJ) added. From 3 choices of reacting atoms it relaxed 112 poses with the bonds half made, tried to climb from 20 of them to saddles, and drove the bonds from 10 other starts, and found 27 paths, repeats included. The choices were of these sorts: with only F drawn to Zr; with F drawn to Zr and C to N; with F drawn to Zr and C to Zr. 5 of the lowest paths were then tried in DFT. The record gives one that runs downhill from the gas if there is one, and otherwise the lowest, preferring those without side reactions. Each saddle has a negative curvature in DFT, and was followed down on both sides. A lower path, or another reaction altogether, may exist. Any barrier between the gas and the path's start wasn't searched for in DFT. Beside those counts, a second search from 36 new starts, with another learned potential, offered DFT one further path. The path that is given came from it. The lowest product was sought from poses of the whole gas, and then by 366 relaxations in another learned potential, with the fragments set down at random sites or as in like cases' products. DFT relaxed 4 of the forms that those searches gave. The times that are listed leave out those searches' runs on the potentials.", "zero_point_terms": "They are harmonic, from the vibrations of 11 atoms at and around the reacting bonds, with all the others held.", "warnings": "The optimiser's points go through the program's interface for dynamics, which can warn of a trajectory's energy whenever the search jumps to an unrelated structure. A real change of electronic state at a given structure shows against its single point, and is then listed as a doubt."}, "known_errors": ["This sort of step hasn't been checked against measurements. Where 17 saddles from the same search were set against experiments, mostly for small molecules on silicon and metals, r²SCAN+rVV10's energy from the gas was off by 0.38 eV on average (70% of their mean size), and too low in 16. In a related check of 14 measured bonds of H, O, Cl and I atoms to metals, r²SCAN+rVV10 overbound by a mean 12% (28% in the four with a halogen), where RPBE erred by 5%.", "In a random 44 steps with a whole barrier, a harder search from another seed moved that by a mean 0.04 eV (3%), and lowered no highest saddle by over 0.05 eV, but in two it found only a barrier 0.3 or 0.5 eV (5 or 48%) higher. Of eight with a partial or stray path, it lowered one by 1.05 eV (75% of those barriers' mean). Of 11 with no barrier, it gave a saddle in one. ", "Energies are electronic ones, extrapolated to no smearing, with no zero-point, thermal or entropy terms and no spin–orbit coupling. They hold for this slab and coverage, and the slab's size wasn't varied for this case."], "doubts": ["Some of these results are doubtful; see the notes after them."], "reacting_bonds": {"mechanism_searched": "One C–F bond parts. The halves were drawn towards open atoms of the surface, but are free to end anywhere, or to part further.", "site_and_mechanism": "with only F drawn to Zr", "bonds_to_break": ["F106–C105"], "pairs_that_the_search_drew_together": ["Zr79–F106"]}, "outcome": "One saddle was found on the path. The lowest product found with no other bond of the gas parted is another form of CF₃ (on 2 Zr) + F (on 1 Zr).", "values": [{"quantity": "barrier", "definition": "The energy of the saddle less that of the path's start.", "eV": {"r²SCAN+rVV10": 0.67, "rev-vdW-DF2": 0.55, "RPBE": 0.62}, "agreement": "The slab's 2 methods with dispersion span 0.12 eV, or 18% of r²SCAN+rVV10's value.", "zero_point_term_to_add_eV": {"r²SCAN+rVV10": -0.09}}, {"quantity": "saddle's energy from the gas", "definition": "The energy of the saddle less that of the reactants apart. It's negative where the saddle lies below the gas's level.", "eV": {"r²SCAN+rVV10": 0.33, "rev-vdW-DF2": 0.34, "RPBE": 0.84}, "agreement": "The slab's 2 methods with dispersion agree on the sign, and span 0.01 eV, or 3% of r²SCAN+rVV10's value. RPBE, without dispersion, has the same sign as r²SCAN+rVV10.", "zero_point_term_to_add_eV": {"r²SCAN+rVV10": -0.07}}, {"quantity": "reverse barrier", "definition": "The energy of the saddle less that of the path's end.", "eV": {"r²SCAN+rVV10": 4.11, "rev-vdW-DF2": 3.73, "RPBE": 3.71}, "agreement": "The slab's 2 methods with dispersion span 0.38 eV, or 9% of r²SCAN+rVV10's value.", "zero_point_term_to_add_eV": {"r²SCAN+rVV10": 0.03}}, {"quantity": "largest rise", "definition": "Each method's own largest rise from one state to a later one, between the reactants and the products, among the states that it calculated. In r²SCAN+rVV10 it's from the path's start to the saddle.", "eV": {"r²SCAN+rVV10": 0.67, "rev-vdW-DF2": 0.55, "RPBE": 0.84}, "agreement": "The slab's 2 methods with dispersion span 0.12 eV, or 18% of r²SCAN+rVV10's value.", "zero_point_term_to_add_eV": {"r²SCAN+rVV10": -0.09}}, {"quantity": "adsorption energy", "definition": "The energy of the path's start less that of the reactants apart. It's negative where the gas binds, before it reacts. Only places near the reacting sites were searched.", "eV": {"r²SCAN+rVV10": -0.34, "rev-vdW-DF2": -0.21, "RPBE": 0.22}, "agreement": "The slab's 2 methods with dispersion agree on the sign, and span 0.13 eV, or 38% of r²SCAN+rVV10's value. RPBE, without dispersion, has the opposite sign to r²SCAN+rVV10.", "zero_point_term_to_add_eV": {"r²SCAN+rVV10": 0.02}}, {"quantity": "reaction energy", "definition": "The energy of the path's end less that of the reactants apart. It's negative where the step releases energy. The product is the minimum in which this path ends, and may not be the lowest.", "eV": {"r²SCAN+rVV10": -3.79, "rev-vdW-DF2": -3.39, "RPBE": -2.87}, "agreement": "The slab's 2 methods with dispersion agree on the sign, and span 0.40 eV, or 11% of r²SCAN+rVV10's value. RPBE, without dispersion, has the same sign as r²SCAN+rVV10.", "zero_point_term_to_add_eV": {"r²SCAN+rVV10": -0.1}}, {"quantity": "reaction energy to the lowest product found", "definition": "The energy of the same bond's splitting, to the lowest product of a separate search over sites and conformers, which a learned potential proposed and DFT relaxed. No path to that product was calculated. This case's series take this value. In it C105 is bonded to F109, F107, F108 and Zr90; F106 is bonded to Zr83.", "eV": {"r²SCAN+rVV10": -3.82, "rev-vdW-DF2": -3.42, "RPBE": -2.91}, "agreement": "The slab's 2 methods with dispersion agree on the sign, and span 0.40 eV, or 10% of r²SCAN+rVV10's value. RPBE, without dispersion, has the same sign as r²SCAN+rVV10."}], "rate_constants": {"about": "log₁₀ of rates in s⁻¹ over one saddle at one site, by harmonic transition-state theory. Each takes its method's energies, and r²SCAN+rVV10's quantum vibrations of the atoms that the zero-point terms cover, with those under 50 cm⁻¹ raised to that. The spread is that of the methods with dispersion. It isn't the whole error, since tunnelling, other paths, anharmonic motion and the other atoms' entropy are left out. None is given where a barrier is too low for the theory, or from a molecule that the method binds by under 3kT. They haven't been checked against measurements, and aren't rates of growth or etching.", "tables": [{"of": "From the gas over the saddle. It's for a free site and an ideal gas at 1 Torr, and holds while adsorbed molecules mostly desorb again. None is given where they would mostly fill the site.", "rates": [{"celsius": 25, "log10_per_second": {"r²SCAN+rVV10": -2.4, "rev-vdW-DF2": -2.6, "RPBE": -11.1}, "spread_in_decades": 0.2}, {"celsius": 250, "log10_per_second": {"r²SCAN+rVV10": 0.0, "rev-vdW-DF2": -0.1, "RPBE": -4.9}, "spread_in_decades": 0.1}, {"celsius": 600, "log10_per_second": {"r²SCAN+rVV10": 1.6, "rev-vdW-DF2": 1.5, "RPBE": -1.3}, "spread_in_decades": 0.1}]}, {"of": "From the path's start over the saddle. The molecule can desorb instead, so this doesn't rank gases by how readily they react.", "rates": [{"celsius": 25, "log10_per_second": {"r²SCAN+rVV10": 2.7, "rev-vdW-DF2": 4.8, "RPBE": null}, "spread_in_decades": 2.1}, {"celsius": 250, "log10_per_second": {"r²SCAN+rVV10": 7.2, "rev-vdW-DF2": 8.4, "RPBE": null}, "spread_in_decades": 1.2}, {"celsius": 600, "log10_per_second": {"r²SCAN+rVV10": 9.7, "rev-vdW-DF2": null, "RPBE": null}}]}, {"of": "Backwards from the path's end over the saddle.", "rates": [{"celsius": 25, "log10_per_second": {"r²SCAN+rVV10": -57.0, "rev-vdW-DF2": -50.6, "RPBE": -50.2}, "spread_in_decades": 6.4}, {"celsius": 250, "log10_per_second": {"r²SCAN+rVV10": -26.9, "rev-vdW-DF2": -23.2, "RPBE": -23.0}, "spread_in_decades": 3.7}, {"celsius": 600, "log10_per_second": {"r²SCAN+rVV10": -10.9, "rev-vdW-DF2": -8.7, "RPBE": -8.6}, "spread_in_decades": 2.2}]}]}, "notes": ["rev-vdW-DF2's values are less sure, since the program warned of the path's start and the saddle (density in vacuum).", "RPBE's values are less sure, since the program warned of the path's start, the saddle and the path's end (density in vacuum)."], "states": {"about": "All of these are r²SCAN+rVV10's, unless a key names another method. An atom's number is its place in the cell, and a bonded neighbour is any atom within about 1.3 times the sum of the covalent radii, which at a saddle can be a mere contact. Energies count from the surface before the step, with any arriving gas far away. An imaginary wavenumber is from DFT's curvature along a direction that the optimiser's model gave, so its size is a lower limit. Atoms' moments are Hirshfeld's. Where a molecule has no bound empty level, its LUMO is a state of its box. A d band's centre is taken from 10 eV below the Fermi level to 5 eV above. The dipole is the whole cell's, and is positive where its positive end is on top.", "in_order": [{"state": "the surface before the step", "is": "a minimum", "bonded_neighbours_Å": {"Zr79": "N66 2.17, N92 2.29, N104 2.29, N102 2.29, N101 2.29"}, "bader_charges_e": {"Zr79": 1.99}, "work_function_eV": 2.3, "d_band_centres_from_the_fermi_level_eV": {"Zr79": 0.78}, "dipole_e_Å": 0.32}, {"state": "the arriving gas", "is": "a molecule of CF₄", "lengths_Å": {"F106–C105": 1.32}, "bonded_neighbours_Å": {"C105": "F107 1.32, F106 1.32, F109 1.32, F108 1.32", "F106": "C105 1.32"}, "bader_charges_e": {"C105": 2.66, "F106": -0.66}, "homo_lumo_gap_eV": {"r²SCAN+rVV10": 10.81}}, {"state": "the path's start", "is": "a minimum", "energy_eV": -0.34, "lengths_Å": {"F106–C105": 1.34, "Zr79–F106": 2.78}, "bonded_neighbours_Å": {"Zr79": "N66 2.18, N101 2.29, N104 2.29, N92 2.30, N102 2.30", "C105": "F107 1.31, F109 1.32, F108 1.33, F106 1.34", "F106": "C105 1.34"}, "bader_charges_e": {"Zr79": 2.0, "C105": 2.66, "F106": -0.69, "sum over the atoms from the gas": -0.06}, "work_function_eV": 2.13, "dipole_e_Å": 0.44}, {"state": "the saddle", "is": "a saddle", "energy_eV": 0.33, "lengths_Å": {"F106–C105": 1.65, "Zr79–F106": 2.3}, "imaginary_wavenumber_per_cm": 719, "bonded_neighbours_Å": {"Zr79": "N66 2.23, N101 2.29, N104 2.29, N102 2.30, N92 2.31, F106 2.30", "C105": "F109 1.30, F107 1.31, F108 1.33, F106 1.65", "F106": "C105 1.65, Zr79 2.30"}, "bader_charges_e": {"Zr79": 2.11, "C105": 2.3, "F106": -0.61, "sum over the atoms from the gas": -0.36}, "moments_muB": {"cell": 0.37, "Zr79": 0.03, "C105": 0.18, "F106": 0.08}, "work_function_eV": 2.32, "dipole_e_Å": 0.29, "other_bonds_since_the_reactants": "Zr91–F108 formed"}, {"state": "the path's end", "is": "a minimum", "energy_eV": -3.79, "lengths_Å": {"F106–C105": 4.23, "Zr79–F106": 1.95}, "bonded_neighbours_Å": {"Zr79": "F106 1.95, N101 2.30, N104 2.30, N102 2.30, N92 2.30, N66 2.41", "C105": "F109 1.34, F107 1.35, F108 1.62, Zr91 2.46", "F106": "Zr79 1.95"}, "bader_charges_e": {"Zr79": 2.33, "C105": 1.26, "F106": -0.75, "sum over the atoms from the gas": -1.56}, "work_function_eV": 3.33, "dipole_e_Å": -0.47, "other_bonds_since_the_reactants": "Zr90–F108 and Zr91–C105 formed"}]}, "structures": {"about": "Positions in Å of the reacting groups and the atoms that hold them, with the vacuum along +z. The minima and saddles are r²SCAN+rVV10's. The slab is periodic in its plane, so two bonded atoms may be printed a cell apart.", "the path's start": "N66 9.88 8.98 10.59; Zr79 9.87 8.98 12.78; Zr90 6.28 3.59 12.78; Zr91 8.08 6.29 12.78; N92 12.12 9.42 12.93; N101 7.63 8.53 12.92; N102 9.42 11.22 12.93; N104 10.32 6.73 12.91; C105 8.60 7.99 16.17; F106 9.59 8.61 15.52; F107 7.52 8.74 16.16; F108 8.35 6.82 15.58; F109 8.99 7.77 17.41", "the saddle": "N66 9.88 8.98 10.62; Zr79 9.87 8.97 12.85; Zr90 6.28 3.59 12.78; Zr91 8.08 6.28 12.78; N92 12.13 9.43 12.90; N101 7.63 8.53 12.90; N102 9.42 11.22 12.90; N104 10.33 6.73 12.89; C105 8.66 8.00 16.05; F106 9.77 8.83 15.15; F107 7.58 8.73 16.14; F108 8.39 6.83 15.47; F109 9.21 7.81 17.21", "the path's end": "N66 9.87 8.97 10.67; Zr79 9.87 8.98 13.08; Zr90 6.28 3.59 12.88; Zr91 8.07 6.26 12.90; N92 12.12 9.43 12.86; N101 7.63 8.52 12.88; N102 9.42 11.22 12.86; N104 10.32 6.73 12.88; C105 7.49 5.56 15.18; F106 9.90 9.03 15.03; F107 6.59 6.27 15.89; F108 6.65 4.19 15.02; F109 8.40 5.14 16.07"}, "notes_on_the_results": {"doubts": ["The program warned of the electronic state or energy of the lowest product (density in vacuum).", "The program warned of the lowest product in RPBE (density in vacuum).", "The program warned of the electronic state or energy of the path's start (density in vacuum).", "The program warned of the electronic state or energy of the saddle (density in vacuum).", "The program warned of the electronic state or energy of the path's end (density in vacuum)."]}, "run_times": ["search for the step's paths with the learned potential PET-MAD and D3(BJ) (109 atoms): 3,253 s on 16 vCPUs (AMD EPYC).", "starts for a second search with the learned potential PET-MAD and D3(BJ) (109 atoms): 447 s on 8 vCPUs (AMD EPYC).", "searches for saddles and their ends with a learned potential, and not DFT (109 atoms): 92 s on one shared H100.", "single points on a second search's paths with the learned potential PET-MAD and D3(BJ) (109 atoms): 27 s on 4 vCPUs (AMD EPYC).", "r²SCAN+rVV10 relaxation, with the learned potential PET-MAD choosing the steps, 8 runs (104 to 109 atoms): 201 to 1,055 s each on 16 vCPUs (AMD EPYC, AMD EPYC 9755, Intel Xeon, Intel Xeon 6975P-C).", "r²SCAN+rVV10 single point, with a search for lower electronic states, 11 runs (104 to 109 atoms): 942 to 4,639 s each on 16 vCPUs (AMD EPYC, AMD EPYC 9755, Intel Xeon, Intel Xeon 6975P-C).", "r²SCAN+rVV10 relaxation of a molecule in the DFT code, with the learned potential PET-MAD choosing the steps (5 atoms): 15 s on 8 vCPUs (AMD EPYC).", "r²SCAN+rVV10 single point of a molecule in the DFT code, with a search for lower electronic states (5 atoms): 16 s on 8 vCPUs (AMD EPYC).", "r²SCAN+rVV10 search for saddles and their ends in the DFT code, with the learned potential PET-MAD choosing the steps (109 atoms): 14,829 s on 16 vCPUs (Intel Xeon).", "r²SCAN+rVV10 search for saddles and their ends in the DFT code, with the learned potential PET-MAD choosing the steps (109 atoms): 8,415 s on 32 vCPUs (Intel Xeon).", "r²SCAN+rVV10 single point, with a search for lower electronic states, 3 runs (109 atoms): 450 to 1,079 s each on 32 vCPUs (AMD EPYC, Intel Xeon).", "rev-vdW-DF2 single point, with a search for lower electronic states, 2 runs (104 to 109 atoms): 672 to 1,027 s each on 16 vCPUs (AMD EPYC 9755, Intel Xeon).", "RPBE single point, with a search for lower electronic states, 2 runs (104 to 109 atoms): 442 to 680 s each on 16 vCPUs (AMD EPYC, Intel Xeon 6975P-C).", "rev-vdW-DF2 single point of a molecule in the DFT code, with a search for lower electronic states (5 atoms): 10 s on 8 vCPUs (AMD EPYC).", "RPBE single point of a molecule in the DFT code, with a search for lower electronic states (5 atoms): 5 s on 8 vCPUs (AMD EPYC).", "rev-vdW-DF2 single points on 3 structures in the DFT code, with a search for lower electronic states (109 atoms): 1,562 s on 32 vCPUs (Intel Xeon).", "RPBE single points on 3 structures in the DFT code, with a search for lower electronic states (109 atoms): 793 s on 32 vCPUs (AMD EPYC).", "r²SCAN+rVV10 force constants by finite differences in the DFT code, 3 runs (104 to 109 atoms): 1,573 to 12,851 s each on 16 vCPUs (AMD EPYC, Intel Xeon).", "r²SCAN+rVV10 force constants by finite differences in the DFT code (5 atoms): 65 s on 8 vCPUs (AMD EPYC).", "r²SCAN+rVV10 force constants by finite differences in the DFT code (109 atoms): 4,213 s on 32 vCPUs (AMD EPYC)."]}